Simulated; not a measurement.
{"formula": "Ba2AcPuO6", "space_group": "P2_1/c", "property": "magnetic ground state among collinear orders", "method": {"name": "r²SCAN+U (U = 1 eV on Pu)", "program": "dft", "known_error": "Our tests don't give its error for the magnetic order of a compound of Np or Pu, and it can choose the wrong order, or give one to a crystal that really has none."}, "notes": ["The moments are spins alone, and a site's is that within a sphere whose radius is about 0.4 of its atom's shortest bond.", "A label such as O1 counts that element's sites, in the structure's order.", "The values with spin–orbit coupling rest on a further run, with no atom moved and the spins started along c. All the others leave it out. A small change in an actinide's spin doesn't show that the coupling matters little.", "The moments on plutonium are the spins alone, without the orbital moment, which opposes the spin and is usually as large or larger. The real moments on plutonium, and their order, may be quite different, or they may vanish."], "caution": "Some of these results are doubtful; see the notes after them.", "structure": {"cell": {"a": 6.321, "b": 6.372, "c": 10.922, "beta": 124.94}, "sites": [["Ba", "4e", 0.2597, 0.0325, 0.7498], ["Ac", "2a", 0, 0, 0], ["Pu", "2d", 0.5, 0, 0.5], ["O", "4e", 0.1767, 0.0313, 0.2696], ["O", "4e", 0.279, 0.6955, 0.0474], ["O", "4e", 0.3614, 0.2295, 0.0539]], "relaxed_in": "r²SCAN+U (U = 1 eV on Pu)", "starting_structure": "a calculated one from the Alexandria database"}, "values": {"magnetic_order": "antiferromagnetic", "kind_of_order_is_decided_in_this_method": true, "net_moment_μB_per_formula_unit": 0.0, "site_moments_μB": {"Pu": [2.8, -2.8], "O1": [0.04, -0.04], "O2": [0.04, -0.04], "O3": [0.04, -0.04]}, "with_spin_orbit": {"sizes_of_spin_moments_μB": {"Pu": 2.62}}, "without_it_on_the_same_k_points": {"sizes_of_spin_moments_μB": {"Pu": 2.8}}, "list_of_orders": [{"order": "the ground state's order (spins opposed in 1/3 of the Pu–Pu pairs at 6.32 Å, all at 6.36 Å and none at 6.37 Å)", "energy_meV_per_magnetic_atom": -1.5}, {"order": "spins opposed in all of the Pu–Pu pairs at 6.32 Å, none at 6.36 Å and none at 6.37 Å", "energy_meV_per_magnetic_atom": -1.4}, {"order": "spins opposed in 2/3 of the Pu–Pu pairs at 6.32 Å, half at 6.36 Å and none at 6.37 Å", "energy_meV_per_magnetic_atom": -1.0}, {"order": "spins opposed in 1/3 of the Pu–Pu pairs at 6.32 Å, half at 6.36 Å and all at 6.37 Å", "energy_meV_per_magnetic_atom": -1.0}, {"order": "parallel spins", "energy_meV_per_magnetic_atom": 0}]}, "ground_state": {"method": "r²SCAN+U", "program": "dft", "energy_above_hull_meV_per_atom": 0}, "notes_on_the_results": {"notes": ["By their coarse meshes of k-points, the list's energies can be several meV off.", "Spins are opposed in 1/3 of the Pu–Pu pairs at 6.32 Å and in all at 6.36 Å. The spins form alternating (100) layers, 5.2 Å apart. With its spins parallel, the net moment is 3.00 μB per formula unit, which counts the spin outside the spheres too.", "This is the lowest state found from nine collinear starts. The list's distances and energies, per Pu, are from rougher runs with fewer k-points, on the structure relaxed from parallel spins. With the full k-points, and relaxed only where that promised a gain, this state lies 1.4 meV per Pu below parallel spins. Relaxing this order promised next to no gain, so its structure is the one to which the parallel start relaxed. The list leaves out further states, from −0.4 up.", "The electrons with a U may settle in several states, and this is the lowest that a search found in this cell."]}}